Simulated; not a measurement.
{"formula": "Ca3PdAg3", "space_group": "C2/m", "property": "plasma frequency and Fermi velocity", "method": {"name": "r²SCAN", "program": "The DFT code and BoltzTraP2 26.3.1", "known_error": "In our tests on 28 metals, its plasma frequencies missed the measured ones by 13% in the median and were mostly too high, most of all in the magnets Fe and FeSn, at 1.7 and 2.6 times the measured."}, "notes": ["BoltzTraP2 interpolated the bands from 1332 irreducible k-points. The sums over the Fermi surface are at 300 K, without spin–orbit coupling. The plasma frequency is Drude's, unscreened. All electrons are taken to have one mean free path λ, which isn't calculated. Correlations that make electrons heavier are left out."], "values": {"plasma_frequency_eV": 3.74, "rms_fermi_velocity_1e5_m_per_s": 5.9, "resistivity_times_mean_free_path_1e-16_ohm_m2": 22.4, "lowest_plasma_frequency_eV": 3.4, "highest_plasma_frequency_eV": 4.24, "resistivity_times_mean_free_path_along_best_axis_1e-16_ohm_m2": 18.3, "resistivity_times_mean_free_path_along_worst_axis_1e-16_ohm_m2": 25.8}, "structure": {"cell": {"a": 10.837, "b": 4.153, "c": 15.806, "beta": 105.96}, "sites": [["Ca", "4i", 0.0238, 0, 0.3865], ["Ca", "4i", 0.1101, 0, 0.9223], ["Ca", "4i", 0.2398, 0, 0.2406], ["Pd", "4i", 0.2762, 0, 0.6267], ["Ag", "4i", 0.3571, 0, 0.4682], ["Ag", "4i", 0.3946, 0, 0.9231], ["Ag", "4i", 0.4808, 0, 0.772]], "relaxed_in": "r²SCAN", "starting_structure": "a calculated one from the Alexandria database"}, "ground_state": {"method": "r²SCAN", "program": "dft", "energy_above_hull_meV_per_atom": 32, "magnetic_order": "none"}, "notes_on_the_results": {"notes": ["The plasma frequency is 4.24 eV at 9° from the normal to the ab plane, 3.53 at 9° from a and 3.40 along b, with a root mean square of 3.74. On their own k-mesh, these sums have 0.38 states per eV and atom at the Fermi level.", "The resistivity times λ is 18.3 × 10⁻¹⁶ Ω m² at 14° from the normal to the ab plane, 24.7 along b and 25.8 at 14° from a, with a harmonic mean of 22.4."]}, "run_times": {"this_property": ["r²SCAN single point with band energies, 8 runs (14 atoms, 144 k-points): from 16 s (bands at 64 k-points) to 55 s (bands at 320 k-points) on 16 vCPUs (AMD EPYC), summing to 5.4 min.", "BoltzTraP2, band interpolation and Boltzmann transport, 4 runs (14 atoms, 7 bands): from 5 s (64 irreducible k-points) to 12 s (1,332 irreducible k-points) on 4 vCPUs (AMD EPYC), summing to 30 s.", "Together these used 89 vCPU-minutes."]}}